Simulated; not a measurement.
{"formula": "Ba2YbNbO6", "space_group": "Fm-3m", "property": "relaxed structure and formation energy", "method": {"name": "r²SCAN", "program": "our DFT code", "known_error": "On oxides and halides in our tests, it missed measured formation enthalpies by 0.07 eV per atom and volumes by 1% on average."}, "notes": ["The values with spin–orbit coupling rest on a further run, with no atom moved and the spins started along c. All the others leave it out. In our tests on six compounds, our DFT code and VASP differed by 0.01 eV per atom on average in the coupling's effect on the formation energy.", "The hull is built from a list of measured and predicted phases of these elements, in the same method. Most of those were relaxed by a learned potential and then loosely by DFT, which in a few left the potential's cell as it was.", "In our tests the cohesive energies of 22 transition metals missed by 0.4 eV per atom on average, and a compound carries its elements' errors in proportion.", "The formation energy is relative to bcc Ba, fcc Yb, bcc Nb and O₂ molecules.", "r²SCAN binds trivalent Yb too weakly, by about 0.6 eV for each Yb atom beyond its usual error, and divalent YbCl₂ by 0.4, in our tests against measurement. It also puts Yb's filled 4f levels too high, which narrows the gap of a compound of divalent Yb or closes it.", "Beside the open 4f shell of trivalent Ce, Eu or Yb, the gap in r²SCAN usually opens at the 4f levels, and was 4 to 8 times too narrow in our tests on five oxides.", "With spin–orbit coupling a gap in r²SCAN is usually too narrow, so it needn't be nearer the real one than the gap without.", "r²SCAN can choose the wrong magnetic order, or give one to a crystal that really has none."], "caution": "Some of these results are doubtful; see the notes after them.", "values": {"formation_energy_eV_per_atom": -3.303, "energy_above_hull_meV_per_atom": 0, "cohesive_energy_eV_per_atom": 6.26, "band_gap_eV": 0.89, "gap_is_direct": false, "least_direct_gap_eV": 1.05, "density_g_per_cm3": 7.13, "volume_Å3_per_atom": 14.82, "magnetic_order": "ferromagnetic", "kind_of_order_is_decided_in_this_method": false, "net_moment_μB_per_formula_unit": 1.0, "formation_energy_with_spin_orbit_eV_per_atom": -3.316, "band_gap_with_spin_orbit_eV": 0.68, "dimensions_of_bonding": 3, "is_polar": false, "nearest_neighbours_Å": {"Nb–O": 2.0, "Yb–O": 2.2, "Ba–O": 2.97}, "neighbours": {"Ba": "12 O at 2.97 Å [BaO₁₂ cuboctahedron]", "Yb": "6 O at 2.20 Å [YbO₆ octahedron]", "Nb": "6 O at 2.00 Å [NbO₆ octahedron]", "O": "1 Nb at 2.00 Å, 1 Yb at 2.20 Å and 4 Ba at 2.97 Å"}, "shortest_distances_of_other_pairs_Å": {"Ba–Yb": 3.64, "Ba–Nb": 3.64}, "lowest_mixture_of_other_formulas": [{"formula": "Ba4Nb2O9", "space_group": "P6_3/m", "share_of_atoms": 0.75, "formation_energy_eV_per_atom": -3.145, "structure_is_from": "the Materials Project"}, {"formula": "Yb2O3", "space_group": "Ia-3", "share_of_atoms": 0.25, "formation_energy_eV_per_atom": -3.469, "structure_is_from": "the Materials Project"}], "energy_above_that_mixture_meV_per_atom": -76}, "structure": {"cell": {"a": 8.4}, "sites": [["Ba", "8c", 0.25, 0.25, 0.25], ["Yb", "4a", 0, 0, 0], ["Nb", "4b", 0.5, 0.5, 0.5], ["O", "24e", 0.2624, 0, 0]], "relaxed_in": "r²SCAN", "before_relaxation": {"source": "a calculated one from the Materials Project", "space_group": "Fm-3m", "cell": {"a": 8.576}, "sites": [["Ba", "8c", 0.25, 0.25, 0.25], ["Yb", "4a", 0, 0, 0], ["Nb", "4b", 0.5, 0.5, 0.5], ["O", "24e", 0.265, 0, 0]]}}, "notes_on_the_results": {"notes": ["A learned potential took the relaxation's first steps, and DFT finished it. Its relaxation looked for no distortion of lower symmetry, except any that an order of spins or orbitals brings. A separate calculation of its harmonic phonons, in the same method, gave an imaginary mode. That may mean that the crystal would distort at 0 K, but in a metal or a magnet it can also be only an error of that calculation. These values are for the structure as given.", "Opposed spins lay about as low or lower in the rougher runs, and that order may not have been relaxed in the structure by which parallel spins then gained, so the kind of order isn't decided.", "Through its 12 O, Ba shares faces with 6 Ba, 4 Yb and 4 Nb, and corners with 12 Ba. Through its 6 O, Yb shares faces with 8 Ba, and corners with 6 Nb. Through its 6 O, Nb shares faces with 8 Ba, and corners with 6 Yb.", "Another structure of this formula, one built by analogy with a form of Ba₂NdNbO₆, in space group C2/m, is level with the crystal, and has nearly the same volume.", "The relaxed crystal is itself among the listed phases, one from the Materials Project, and the Materials Project or the COD lists a sample in its space group.", "A distortion to a lower symmetry strains the crystal by up to 0.2%, which is averaged out in the structure that is given.", "The band gap is indirect, from Γ to L. Both edges of the gap belong to the minority spin. The least direct gap within one spin lies at a point near k = (0.3, 0.07, 0.07). Here k is in the reciprocal axes of the conventional cell."]}, "run_times": {"relaxation_and_ground_state": ["Our DFT code, r²SCAN single point, 13 runs: from 5 s (10 atoms, 6×6×6 k-mesh, light settings) to 59 s (10 atoms, 7×7×7 k-mesh, spin-polarised) on 4 vCPUs (AMD EPYC), summing to 5.7 min.", "Our DFT code, r²SCAN single point, 5 runs (20 atoms, spin-polarised): from 16 s (108 k-points, light settings) to 4.8 min (338 k-points) on 16 vCPUs, summing to 7.5 min.", "Our DFT code, r²SCAN relaxation, 4 runs (spin-polarised): from 40 s (10 atoms, 6×6×6 k-mesh, 6 steps) to 74 s (20 atoms, 32 k-points, 5 steps) on 16 vCPUs (AMD EPYC), summing to 3.7 min.", "Our DFT code, r²SCAN single point with band energies, 2 runs (10 atoms, 7×7×7 k-mesh, spin-polarised): 15 s (bands at 48 k-points) and 19 s (bands at 102 k-points) on 16 vCPUs (AMD EPYC).", "Our DFT code, r²SCAN single point with band energies (10 atoms, 108 k-points, bands at 15 k-points, spin-polarised): 33 s on 4 vCPUs (AMD EPYC).", "Our DFT code, r²SCAN+SOC single point with band energies, 2 runs (10 atoms, 108 k-points): 3.0 min (bands at 15 k-points) and 3.6 min (with a search for the band edges over many further k-points) on 16 vCPUs (AMD EPYC).", "Together these used 5.3 vCPU-hours."]}}